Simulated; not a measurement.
{"formula": "Mg8RuGa2", "space_group": "C2/m", "property": "electric field gradients and quadrupole couplings", "method": {"name": "r²SCAN", "program": "dft", "known_error": "In our tests on 74 crystals, 83 quadrupole couplings of various elements lay typically 10% from the measured ones, and within 25% four times in five, though small ones can be far off."}, "notes": ["The gradients are for atoms at rest. Vzz is the tensor's principal value of largest size. A coupling is the size of eQVzz/h, for the isotope's tabulated quadrupole moment Q (Stone, IAEA, INDC(NDS)-0833, 2021). A site's number counts its element's sites in the structure's order."], "caution": "Some of these results are doubtful; see the notes after them.", "values": {"sites": {"Mg1": {"Vzz_1e21_V_per_m2": 2.07, "asymmetry": 0.66, "isotope": "25Mg", "quadrupole_coupling_size_MHz": 9.95, "highest_NQR_line_MHz": 2.78}, "Mg2": {"Vzz_1e21_V_per_m2": -1.04, "asymmetry": 0.06, "isotope": "25Mg", "quadrupole_coupling_size_MHz": 5.01, "highest_NQR_line_MHz": 1.5}, "Mg3": {"Vzz_1e21_V_per_m2": 0.5, "asymmetry": 0.65, "isotope": "25Mg", "quadrupole_coupling_size_MHz": 2.4, "highest_NQR_line_MHz": 0.672}, "Mg4": {"Vzz_1e21_V_per_m2": -1.47, "asymmetry": 0.64, "isotope": "25Mg", "quadrupole_coupling_size_MHz": 7.08, "highest_NQR_line_MHz": 1.99}, "Ru": {"Vzz_1e21_V_per_m2": -3.37, "asymmetry": 0.77, "isotope": "101Ru", "quadrupole_coupling_size_MHz": 37.5, "highest_NQR_line_MHz": 10.3}, "Ga": {"Vzz_1e21_V_per_m2": 5.13, "asymmetry": 0.57, "Vzz_axis": "along a", "isotope": "69Ga", "quadrupole_coupling_size_MHz": 21.2, "highest_NQR_line_MHz": 11.2}}}, "structure": {"cell": {"a": 15.221, "b": 4.522, "c": 6.805, "beta": 114.22}, "sites": [["Mg", "4i", 0.1059, 0, 0.4277], ["Mg", "4i", 0.1595, 0, 0.9184], ["Mg", "4i", 0.3243, 0, 0.7625], ["Mg", "4i", 0.479, 0, 0.2124], ["Ru", "2a", 0, 0, 0], ["Ga", "4i", 0.3129, 0, 0.3249]], "relaxed_in": "r²SCAN", "starting_structure": "a calculated one from the Alexandria database"}, "ground_state": {"method": "r²SCAN", "program": "dft", "energy_above_hull_meV_per_atom": 58, "magnetic_order": "none"}, "notes_on_the_results": {"notes": ["By Löwdin's projections, Ga's p orbital along the axis of Vzz holds 1.17 electrons, and the two across it 1.31 each on average. These counts move charge from anions to cations, so they compare only between sites with like neighbours, and to about 0.03 electron. In our tests an imbalance of under 0.2 electron followed the gradient poorly.", "At Mg1, Mg2, Mg3, Mg4 and Ru, a coarser mesh of k-points may change the gradient by up to a quarter, or by 0.04 × 10²¹ V/m² where it is small."]}, "run_times": {"this_property": ["r²SCAN single point with electric field gradients, 2 runs (11 atoms): 12 s (432 k-points) and 21 s (960 k-points) on 16 vCPUs (AMD EPYC).", "r²SCAN single point (11 atoms, 432 k-points): 16 s on 16 vCPUs (AMD EPYC).", "Together these used 13 vCPU-minutes."]}}